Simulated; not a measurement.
{"formula": "Nd4Zr3TiO14", "space_group": "R-3m", "property": "relaxed structure and formation energy", "method": {"name": "r²SCAN", "program": "our DFT code", "known_error": "On compounds of trivalent lanthanides with 4f in the core in our tests, it missed measured volumes by 1.5% and five formation enthalpies by 0.1 eV per atom on average. Its competing phases and elements may have used any of our builds. Put on one zero, their energies agreed within 0.13 meV per atom in nine of ten, but about one magnetic run in fifty ended in another state."}, "notes": ["A learned potential took the relaxation's first steps, and DFT finished it. No distortion of lower symmetry was looked for, except any that an order of spins or orbitals brings, so the crystal may be unstable against one.", "The hull is built from a list of measured and predicted phases of these elements, in the same method. Most of those were relaxed by a learned potential and then loosely by DFT, which in a few left the potential's cell as it was.", "A label such as Nd1 counts that element's sites, in the structure's order.", "Our list of phases has no other structure of this formula, so none was compared.", "The relaxed crystal is itself among the listed phases, one from the Materials Project.", "Nd is calculated as trivalent, with its 4f electrons held in the core, so their moment and levels are left out. Its PAW file is pslibrary's, regenerated with an added f projector that was set by agreement with VASP.", "Holding 4f in the core leaves false steps in formation energy from one lanthanide to the next. In our tests against measurement, and relative to La₂O₃, the sesquioxides in plain r²SCAN are bound too weakly by 0.4 eV for each Pr, 0.25 for Nd and 0.1 for Sm, and too strongly by up to 0.1 for Tb to Er and 0.2 for Tm. Gd's and Lu's, with 4f in the valence, are 0.15 and 0.2 too weak on that scale. The steps are smaller in alloys. The energy above the hull mostly cancels these steps. A frozen 4f shell overstates the lanthanides' contraction. In our r²SCAN tests against measured cells, insulators' volumes were typically 2% too large with Pr or Nd and 1 to 2% too small with Dy to Tm, against 0.5% too large with Y, La or Lu.", "The gap in r²SCAN is usually too narrow, but the 4f levels that are left out, above all Pr's and Tb's, can really lie inside a wide gap, and make the real one narrower still."], "values": {"formation_energy_eV_per_atom": -3.696, "energy_above_hull_meV_per_atom": 14, "band_gap_eV": 3.63, "gap_is_direct": true, "least_direct_gap_eV": 3.63, "density_g_per_cm3": 6.23, "volume_Å3_per_atom": 13.6, "magnetic_order_without_4f_moments": "none", "dimensions_of_bonding": 3, "is_polar": false, "nearest_neighbours_Å": {"Ti–O": 1.99, "Zr–O": 2.09, "Nd–O": 2.29}, "neighbours": {"Nd1 and Nd2": "8 O at 2.29 to 2.64 Å", "Zr": "6 O (4 at 2.09 and 2 at 2.10 Å) [ZrO₆ octahedron, angles 82 to 98°]", "Ti": "6 O at 1.99 Å [TiO₆ octahedron, angles 84 to 96°]", "O1": "4 Nd (3 at 2.29 and 1 at 2.31 Å)", "O2": "1 Ti at 1.99 Å, 1 Zr at 2.10 Å (Ti–O–Zr 134°) and 2 Nd at 2.64 Å", "O3": "2 Zr at 2.09 Å (127° apart) and 2 Nd at 2.52 and 2.57 Å"}, "shortest_distances_of_other_pairs_Å": {"Nd–Nd": 3.75, "Nd–Zr": 3.75, "Nd–Ti": 3.75, "Zr–Zr": 3.75, "Zr–Ti": 3.75}, "lowest_mixture_of_other_formulas": [{"formula": "Nd2Zr2O7", "space_group": "Fd-3m", "share_of_atoms": 0.75, "formation_energy_eV_per_atom": -3.748, "structure_is_from": "the Materials Project"}, {"formula": "Nd2Ti2O7", "space_group": "P2_1", "share_of_atoms": 0.25, "formation_energy_eV_per_atom": -3.596, "structure_is_from": "the Materials Project"}], "energy_above_that_mixture_meV_per_atom": 14}, "structure": {"cell": {"a": 7.503, "c": 18.404}, "sites": [["Nd", "3a", 0, 0, 0], ["Nd", "9d", 0.5, 0, 0.5], ["Zr", "9e", 0.5, 0, 0], ["Ti", "3b", 0, 0, 0.5], ["O", "6c", 0, 0, 0.1256], ["O", "18h", 0.1311, 0.8689, 0.4446], ["O", "18h", 0.1401, 0.8599, 0.6975]], "relaxed_in": "r²SCAN", "before_relaxation": {"source": "a calculated one from the Materials Project", "space_group": "R-3m", "cell": {"a": 7.565, "c": 18.526}, "sites": [["Nd", "3a", 0, 0, 0], ["Nd", "9d", 0.5, 0, 0.5], ["Zr", "9e", 0.5, 0, 0], ["Ti", "3b", 0, 0, 0.5], ["O", "6c", 0, 0, 0.126], ["O", "18h", 0.1314, 0.8686, 0.445], ["O", "18h", 0.1409, 0.8591, 0.6979]]}}, "notes_on_the_results": {"notes": ["Through its 8 O, Nd1 shares edges with 6 Nd and 6 Zr. Through its 8 O, Nd2 shares edges with 6 Nd, 4 Zr and 2 Ti. Through its 6 O, Zr shares edges with 6 Nd, and corners with 4 Zr (Zr–O–Zr 127°) and 2 Ti. Through its 6 O, Ti shares edges with 6 Nd, and corners with 6 Zr.", "The formation energy is relative to double hcp Nd, ω-Zr (lower in r²SCAN than its usual form), ω-Ti (lower in r²SCAN than its usual form) and O₂ molecules.", "No moments survive from a start with parallel spins.", "The band gap is direct, at Γ."]}, "run_times": {"relaxation_and_ground_state": ["The learned potential PET-OMat, first guess at the structure, which DFT may not use (22 atoms): 7 s on 4 vCPUs (AMD EPYC).", "Our DFT code, r²SCAN single point, 2 runs (22 atoms): 9 s (3×3×3 k-mesh, spin-polarised) and 23 s (5×5×5 k-mesh) on 4 vCPUs.", "Our DFT code, r²SCAN relaxation (22 atoms, 3×3×3 k-mesh, 5 steps): 10 s on 4 vCPUs (AMD EPYC 9R45).", "Our DFT code, r²SCAN single point with band energies, 2 runs (22 atoms, 3×3×3 k-mesh): 11 s (bands at 32 k-points) and 13 s (bands at 3 k-points) on 4 vCPUs (Intel Xeon).", "Together these used 4.9 vCPU-minutes."]}}